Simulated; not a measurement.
{"formula": "CaLaAl3O7", "space_group": "Cmm2", "property": "surface energy and band edges", "of": {"face": "(0 1 0)", "terminations": ["La, with 2 O at 0.45 Å beneath it as cut", "AlO, with 2 O at 0.84 Å beneath it as cut"]}, "method": {"name": "r²SCAN on a slab", "program": "dft"}, "notes": ["The cut isn't flat, but goes round some atoms.", "The slab's two sides differ, so its energy and stress are their means, and any pair of numbers is in the order of the terminations.", "The slab is bare and stoichiometric. A learned potential (PET-OMat) chose its cut and starting positions, from which r²SCAN relaxed it, with its middle held.", "The remaining notes are on the crystal's structure and ground state.", "The gap in r²SCAN is typically 20 to 30% too narrow, by our tests."], "caution": "Some of these results are doubtful; see the notes after them.", "structure": {"cell": {"a": 10.894, "b": 11.169, "c": 5.151}, "sites": [["Ca", "4d", 0.1588, 0, 0], ["La", "4e", 0, 0.3353, 0.0237], ["Al", "4c", 0.25, 0.25, 0.5251], ["Al", "4d", 0.3523, 0, 0.5559], ["Al", "4e", 0, 0.1396, 0.4767], ["O", "2a", 0, 0, 0.3288], ["O", "2b", 0, 0.5, 0.6917], ["O", "4d", 0.3586, 0, 0.2191], ["O", "4e", 0, 0.1406, 0.813], ["O", "8f", 0.1238, 0.2151, 0.3284], ["O", "8f", 0.2126, 0.3755, 0.7154]], "relaxed_in": "r²SCAN", "starting_structure": "a calculated one from the Alexandria database", "slab": {"atoms": 72, "thickness_A": 16.8, "surface_cell": {"a": 5.15, "b": 10.89, "gamma": 90.0}}}, "values": {"mean_surface_energy_J_per_m2": null, "ionisation_energy_eV": null, "electron_affinity_eV": null}, "ground_state": {"method": "r²SCAN", "program": "dft", "energy_above_hull_meV_per_atom": 13, "magnetic_order": "none"}, "notes_on_the_results": {"notes": ["Those differ slightly, which adds to the error of any difference between the runs, and can by itself fail a check.", "More than 3.5 Å below the face, neighbouring atoms move 0.6 Å against each other as the slab relaxes, so it may no longer be a piece of this crystal. So its figures are unreliable, and none is given as a value.", "The cut breaks 7.1 Ca–O (2.53 to 2.96 Å), 5.3 Al–O (1.74 to 1.76 Å) and 5.3 La–O (2.43 to 2.47 Å) bonds per nm², for the two new faces together."], "on_the_method": {"known_error": "None applies, since it gives no value."}}, "run_times": {"this_property": ["The learned potential PET-OMat, first guess at the structure, which DFT may not use (24 atoms): 12 s on 4 vCPUs (AMD EPYC).", "The learned potential PET-OMat, screening and relaxations of candidate slabs, 6 runs (at most 128 atoms): from 1.8 min (1 face) to 14 min (14 faces) on 16 vCPUs, summing to 34 min.", "r²SCAN single point, 24 runs: from 11 s (48 atoms, 32 k-points) to 6.5 min (144 atoms, 44 k-points, cell with vacuum) on 16 vCPUs, summing to 32 min.", "r²SCAN single point, 6 runs: from 16 s (24 atoms, 45 k-points) to 50 s (48 atoms, 20 k-points) on 4 vCPUs (Intel Xeon), summing to 3.0 min.", "r²SCAN relaxation in a fixed cell, 6 runs (cell with vacuum): from 19 s (48 atoms, 8 k-points, 6 steps) to 2.9 min (144 atoms, 4 k-points, 7 steps) on 16 vCPUs, summing to 6.5 min.", "r²SCAN single point with band energies, 3 runs (cell with vacuum): from 37 s (72 atoms, 8 k-points, bands at 18 k-points) to 4.2 min (144 atoms, 4 k-points, bands at 12 k-points) on 16 vCPUs, summing to 6.2 min.", "r²SCAN single point with band energies, 2 runs (24 atoms, bands at 1 k-point): 13 s (16 k-points) and 22 s (36 k-points) on 4 vCPUs (Intel Xeon).", "HSE06 single point with band energies (24 atoms, 16 k-points, bands at 1 k-point): 24 s on 16 vCPUs (AMD EPYC).", "HSE06 single point (96 atoms, 4 k-points, cell with vacuum): 2.8 min on 16 vCPUs (AMD EPYC).", "r²SCAN single point, 2 runs (72 atoms, cell with vacuum): 73 s (9 k-points) and 8.3 min (49 k-points) on 16 vCPUs.", "Together these used 25 vCPU-hours.", "These runs were for 8 cuts of its faces together."]}}